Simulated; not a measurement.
{"formula": "CeS", "space_group": "Fm-3m", "property": "the elastic constants, and the bulk, shear and Young's moduli", "method": {"name": "small strains, starting from the crystal as relaxed in BEEF-vdW", "program": "VASP 6.6.1", "run_in": "BEEF-vdW", "as_run": ["VASP strained the relaxed crystal, in BEEF-vdW."], "in_general": "The cell is strained slightly along each independent direction, its atoms are relaxed, and the elastic constants are read from the stresses, in the ground state's own method and magnetic order. The moduli are Hill's means for a dense polycrystal at 0 K. They say how a perfect crystal gives at first, and nothing of when it yields or breaks. Our DFT code, VASP or ABINIT gives the forces and stresses, and our own scripts fit the constants to them. Outside our DFT code they also relax the atoms, and they correct VASP's stress for its cutoff.", "caveats": ["The ground state's runs didn't search the filling of the open d or f shell, so a state of lower energy, perhaps with a gap, may have been missed."]}, "notes": ["VASP strained the relaxed crystal, in BEEF-vdW."], "caution": "Some of these results are doubtful; see the notes after them.", "values": {"bulk_modulus_in_GPa": null, "shear_modulus_in_GPa": null, "Young's_modulus_in_GPa": null}, "structure": {"cell": {"a": 5.817}, "sites": [["Ce", "4a", 0, 0, 0], ["S", "4b", 0.5, 0.5, 0.5]], "relaxed_in": "BEEF-vdW", "starting_structure": "a measured one from the Crystallography Open Database"}, "notes_on_the_results": {"notes": ["Stiffness: no reliable result. A strained cell lies 0.5 meV per atom higher than it would if its stress were linear in the strain, so the stresses give no reliable elastic constants. That can happen where a strain lets an open shell's orbitals or spins settle into another state, or where the crystal is near an instability.", "A linear fit to the stresses all the same gives, in GPa, C₁₁ = 176, C₁₂ = −5.8, C₄₄ = 28.3 (atoms relaxed under strains of about 2%, averaged over magnetic domains). Hill's mean of those gives a bulk modulus of 54.7 GPa and a shear modulus of 46.1 GPa. These numbers may be far off, and don't count as results."]}, "run_times": {"this_calculation": ["The learned potential PET-OMat, finite-difference Hessian to precondition DFT's relaxation, 5 runs (4 atoms): 1 s each on 4 vCPUs (AMD EPYC), summing to 5 s.", "VASP, BEEF-vdW relaxation in a fixed cell for the elastic constants, 5 runs (4 atoms, 4,212 k-points, spin-polarised, 1 step): 12 to 73 min each on 16 vCPUs, summing to 2.9 h.", "Together these used 47 vCPU-hours."]}}